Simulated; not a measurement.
{"formula": "Sn(SeO3)2", "space_group": "P2_1/c", "property": "vacancy", "of": {"defect": "O vacancy", "site": ["O", "4e", 0.0827, 0.0646, 0.7433], "charge": 0}, "method": {"name": "r²SCAN supercell, relaxed in a fixed cell", "program": "dft", "known_error": "In 25 pure metals the vacancy's energy was 0.3 eV from the measured one on average and up to 1.1 eV off, and O's in twelve oxides 0.8 eV and up to 1.9; no alloy or metallic compound was checked, and of magnetic compounds only two oxides, whose O vacancies were 0.3 and 0.9 eV too high."}, "notes": ["It is in a supercell of 108 atoms that repeats every 12.9 Å.", "In the compound the chemical potential of O is at most its element's, and wherever it is lower, the vacancy costs less by as much.", "Only the neutral defect was calculated, though in a crystal with a gap a charged one may cost less.", "An element's sites are numbered in the order in which the structure lists them.", "The values leave out spin–orbit coupling.", "The remaining notes are on the crystal's structure and ground state.", "The gap in r²SCAN is typically 20 to 30% too narrow, by our tests."], "values": {"formation_energy_with_its_atom_put_in_its_element_eV": 2.63, "the_same_with_no_atom_moved_eV": 3.23, "element_as": "O₂ molecules", "change_of_net_moment_muB": 0.0}, "structure": {"cell": {"a": 4.811, "b": 8.594, "c": 7.036, "beta": 111.43}, "sites": [["Sn", "2a", 0, 0, 0], ["Se", "4e", 0.3616, 0.1509, 0.6883], ["O", "4e", 0.0827, 0.0646, 0.7433], ["O", "4e", 0.2782, 0.1567, 0.1984], ["O", "4e", 0.3493, 0.6538, 0.5794]], "relaxed_in": "r²SCAN", "starting_structure": "a calculated one from the Materials Project"}, "ground_state": {"method": "r²SCAN", "program": "dft", "energy_above_hull_meV_per_atom": 0, "magnetic_order": "none"}, "notes_on_the_results": {"notes": ["Of the sites that DFT relaxed, the cheapest is O1.", "Relaxing moves the nearest atom, Se, by 0.42 Å inwards. The distances that shorten by 0.4 Å or more, to under 3.6 Å, are 1 Se–Sn from 3.51 to 2.83 Å, 1 O–Sn from 4.13 to 3.55 Å and 1 O–Se from 3.81 to 3.31 Å.", "The crystal's gap in r²SCAN is 4.00 eV, and the vacancy leaves 2.0 electrons in it, about 1.0 eV above the valence band.", "A learned potential (PET-OMat) gave DFT its first guesses. It also pushed the atoms around this vacancy to look for other minima, and the lowest that it reached in that way led DFT to the same energy as another starting structure. From the undistorted crystal, DFT reached the same energy. Also relaxed: O3, 0.22 eV higher (its largest move is O's 0.22 Å and its highest filled level lies about 1.3 eV above the valence band); O2, 0.27 eV higher (its largest move is O's 0.26 Å and its highest filled level lies about 1.3 eV above the valence band)."]}, "run_times": {"this_property": ["The learned potential PET-OMat, relaxations of a supercell with a vacancy (107 atoms, 3 defect positions): 5.9 min on 16 vCPUs (AMD EPYC).", "r²SCAN relaxation in a fixed cell, 6 runs (4 k-points): from 72 s (107 atoms, 7 steps) to 4.2 min (107 atoms, 10 steps) on 16 vCPUs (Intel Xeon), summing to 12 min.", "r²SCAN single point, 14 runs (107 atoms): from 26 s (4 k-points) to 1.8 min (4 k-points, spin-polarised) on 16 vCPUs (Intel Xeon), summing to 15 min.", "r²SCAN single point, 2 runs (18 atoms): 13 s (24 k-points) and 20 s (72 k-points) on 4 vCPUs (Intel Xeon).", "Together these used 8.9 vCPU-hours.", "Its runs, timed or not, include those on the perfect crystal, but not any shared ones behind its element's energy."]}}